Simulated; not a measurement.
{"formula": "Cs5Cu3I2Cl6", "space_group": "Cmcm", "property": "relaxed structure and formation energy", "method": {"name": "r²SCAN+rVV10", "program": "dft"}, "notes": ["A learned potential took the relaxation's first steps, and DFT finished it. No distortion of lower symmetry was looked for, except any that an order of spins or orbitals brings, so the crystal may be unstable against one.", "The values with spin–orbit coupling rest on a further run, with no atom moved. All the others leave it out.", "The hull is built from a list of measured and predicted phases of these elements, in the same method. Most of those were relaxed by a learned potential and then loosely by DFT, which in a few left the potential's cell as it was.", "In our tests the cohesive energies of 22 transition metals missed by 0.4 eV per atom on average, and a compound carries its elements' errors in proportion.", "A label such as Cs1 counts that element's sites, in the structure's order.", "The formation energy is relative to bcc Cs, fcc Cu, solid I₂ and Cl₂ molecules.", "Our list of phases has no other structure of this formula, so none was compared.", "r²SCAN binds monovalent Cu in halides too weakly against divalent Cu and the metal, by 0.3 to 0.5 eV for each Cu atom in our tests against measurement. So it makes the real CuCl, CuBr and CuI unstable, and halides with less Cu too stable.", "r²SCAN+rVV10 puts Cu's and Ag's filled d levels too high, so such a compound's gap is typically 1 to 2 eV too narrow, and can close."], "structure": {"cell": {"a": 16.651, "b": 9.073, "c": 13.749}, "sites": [["Cs", "4c", 0, 0.1883, 0.25], ["Cs", "8e", 0.3491, 0, 0], ["Cs", "8g", 0.2, 0.8475, 0.25], ["Cu", "4c", 0, 0.6438, 0.25], ["Cu", "8e", 0.1028, 0, 0], ["I", "8f", 0, 0.1834, 0.5913], ["Cl", "8g", 0.114, 0.5075, 0.25], ["Cl", "16h", 0.1742, 0.1475, 0.1013]], "relaxed_in": "r²SCAN+rVV10", "before_relaxation": {"source": "a measured one from the Crystallography Open Database", "space_group": "Cmcm", "cell": {"a": 16.896, "b": 9.14, "c": 14.033}, "sites": [["Cs", "4c", 0, 0.1893, 0.25], ["Cs", "8e", 0.3493, 0, 0], ["Cs", "8g", 0.2016, 0.8458, 0.25], ["Cu", "4c", 0, 0.6384, 0.25], ["Cu", "8e", 0.1045, 0, 0], ["I", "8f", 0, 0.1835, 0.5922], ["Cl", "8g", 0.1146, 0.5079, 0.25], ["Cl", "16h", 0.1744, 0.1456, 0.1015]]}}, "values": {"formation_energy_eV_per_atom": -1.599, "energy_above_hull_meV_per_atom": 0, "cohesive_energy_eV_per_atom": 3.29, "band_gap_eV": 2.65, "gap_is_direct": true, "least_direct_gap_eV": 2.65, "density_g_per_cm3": 4.23, "volume_Å3_per_atom": 32.45, "magnetic_order": "none", "formation_energy_with_spin_orbit_eV_per_atom": -1.596, "band_gap_with_spin_orbit_eV": 2.63, "least_direct_gap_with_spin_orbit_eV": 2.63, "dimensions_of_bonding": 3, "is_polar": false, "nearest_neighbours_Å": {"Cu–Cl": 2.27, "Cu–I": 2.69, "Cs–Cl": 3.4}, "neighbours": {"Cs1": "6 Cl (2 at 3.46 and 4 at 3.57 Å) and 2 I at 4.02 Å [2 more I at 4.69 Å]", "Cs2": "6 Cl (4 at 3.49 and 2 at 3.51 Å) and 2 I at 4.02 Å", "Cs3": "6 Cl at 3.40 to 3.44 Å, 1 Cu at 3.81 Å and 2 I at 3.99 Å", "Cu1 and Cu2": "2 Cl at 2.27 Å (114 to 117° apart) and 2 I at 2.69 to 2.70 Å [CuCl₂I₂ tetrahedron, angles 101 to 117°]", "I": "3 Cu (1 at 2.69 and 2 at 2.70 Å) and 5 Cs (2 at 3.99 and 3 at 4.02 Å)", "Cl1 and Cl2": "1 Cu at 2.27 Å and 5 Cs at 3.40 to 3.57 Å"}, "shortest_distances_of_other_pairs_Å": {"Cu–Cu": 3.42}, "lowest_mixture_of_other_formulas": [{"formula": "CsCl", "space_group": "Pm-3m", "share_of_atoms": 0.5, "formation_energy_eV_per_atom": -2.341, "structure_is_from": "the Materials Project"}, {"formula": "CsCu2ICl2", "space_group": "P2_1/m", "share_of_atoms": 0.375, "formation_energy_eV_per_atom": -1.08, "structure_is_from": "the Materials Project"}, {"formula": "Cu4I5", "space_group": "I-4", "share_of_atoms": 0.113, "formation_energy_eV_per_atom": -0.215, "structure_is_from": "OQMD"}, {"formula": "Cu", "share_of_atoms": 0.013}], "energy_above_that_mixture_meV_per_atom": 0}, "measured": ["Measured at 300 K: a = 16.896 Å, b = 9.140 Å and c = 14.033 Å (Advanced Materials 2002945, 2020; COD 1558867). The relaxed volume is 4.2% smaller. In the measured cell, the relaxed fractional coordinates put every atom within 0.05 Å of its measured place.", "The measured optical gap is 3.74 eV, at an unstated temperature, on a single crystal, taken here to be of the form with space group Cmcm (Wu et al., Science Advances, 2023).", "Measured: optical gap 3.74 eV (orthorhombic, 1D chain structure, single crystal, optical measurement).", "Measured: volume 33.86 Å³/atom (300 K, diffraction)."], "notes_on_the_results": {"notes": ["Through its 2 I and 2 Cl, Cu1 shares corners with 4 Cu (Cu–I–Cu 138°). Through its 2 I and 2 Cl, Cu2 shares an edge with 1 Cu, and corners with 2 Cu (Cu–I–Cu 138°). That count leaves out Cs.", "The relaxed crystal is itself among the listed phases, and the Materials Project or the COD lists a sample in its space group.", "No moments survive from a start with parallel spins.", "The band gap is direct, at Γ."], "on_the_method": {"known_error": "On compounds with a large volume per atom in our tests, it missed measured formation enthalpies by 0.06 eV per atom and volumes by 1.7% on average. Its competing phases and elements may have used any of our builds. Put on one zero, their energies agreed within 0.13 meV per atom in nine of ten, but about one magnetic run in fifty ended in another state."}}, "run_times": {"relaxation_and_ground_state": ["The learned potential PET-MAD, first guess at the structure, which DFT may not use (32 atoms): 10 s on 4 vCPUs (Intel Xeon).", "r²SCAN+rVV10 single point, 2 runs (32 atoms): 20 s (16 k-points, spin-polarised) and 21 s (48 k-points) on 16 vCPUs (AMD EPYC).", "r²SCAN+rVV10 single point (32 atoms, 12 k-points): 23 s on 4 vCPUs (AMD EPYC).", "r²SCAN+rVV10 relaxation (32 atoms, 16 k-points, 5 steps): 21 s on 16 vCPUs (AMD EPYC).", "r²SCAN+rVV10 single point with band energies, 2 runs (32 atoms, 16 k-points): 13 s (bands at 5 k-points) and 42 s (bands at 52 k-points) on 16 vCPUs (AMD EPYC).", "r²SCAN+rVV10+SOC single point with band energies (32 atoms, 12 k-points, bands at 9 k-points): 47 s on 16 vCPUs (AMD EPYC).", "Together these used 46 vCPU-minutes."]}}